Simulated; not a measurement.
{"formula": "Ta2PdS6", "space_group": "C2/m", "property": "phonon-limited electrical resistivity", "method": {"name": "Harmonic phonons and their coupling to the electrons by linear response in PBEsol, with spin–orbit coupling, and then the Boltzmann equation, whose result our own script scales to the converged plasma energy", "program": "dft", "known_error": "In our tests on 16 heavy metals it gave 0.6 to 1.3 times the measured resistivities, and typically 0.85 times."}, "notes": ["The mesh of phonons stands for a supercell 12 Å wide. The electrons' smearing of 0.4 eV, with which the phonons were calculated, can hide a weak charge-density wave. For the sums over the Fermi surface, the phonons and their coupling were interpolated onto a much denser mesh.", "The resistivity that is given without an axis is the inverse of the conductivity's mean over directions, the mean free path is a mean too, and the plasma energy a root mean square.", "In our tests on 19 superconductors, which were without spin–orbit coupling, λ in PBEsol missed the value inferred from experiment by a factor of 1.4 on average.", "It's in PBEsol since we don't run r²SCAN's linear response with spin–orbit coupling."], "caution": "Some of these results are doubtful; see the notes after them.", "structure": {"cell": {"a": 11.893, "b": 3.278, "c": 9.992, "beta": 115.71}, "sites": [["Pd", "2a", 0, 0, 0], ["Ta", "4i", 0.3151, 0, 0.7059], ["S", "4i", 0.0128, 0, 0.241], ["S", "4i", 0.2172, 0, 0.1277], ["S", "4i", 0.3397, 0, 0.4592]], "relaxed_in": "r²SCAN+rVV10", "starting_structure": "a measured one from the Crystallography Open Database"}, "values": {"resistivity_300K_microohm_cm": 81, "principal_resistivity_300K_microohm_cm": [30, 310, 5800], "directions_of_principal_resistivity": ["along b", "at 35° to c", "at 8° to a"], "resistivity_rise_300K_percent_per_K": 0.37, "resistivity_77K_microohm_cm": 12, "resistivity_of_8nm_wire_along_best_of_three_axes_300K_microohm_cm": 37, "current_weighted_mean_free_path_300K_nm": 6.5, "drude_lifetime_300K_fs": 13, "electronic_thermal_conductivity_by_wiedemann_franz_300K_W_per_m_K": 9.1, "plasma_energy_eV": 2.2, "principal_plasma_energy_eV": [0.23, 1.1, 3.6], "directions_of_principal_plasma_energy": ["at 9° to a", "at 36° to c", "along b"], "root_mean_square_fermi_speed_1e6_m_per_s": 0.49, "states_of_both_spins_at_fermi_level_per_eV_per_atom": 0.15, "electron_phonon_coupling_lambda": 0.3, "transport_electron_phonon_coupling": 0.37, "phonon_energy_below_which_half_of_the_transport_coupling_lies_meV": 17, "phonon_energy_below_which_half_of_the_resistivity_at_77K_lies_meV": 9.5}, "ground_state": {"method": "r²SCAN+rVV10", "program": "dft", "energy_above_hull_meV_per_atom": 0, "magnetic_order": "none"}, "notes_on_the_results": {"notes": ["The ground state is a semimetal, whose bands overlap by under 0.5 eV, so the values depend strongly on where the functional puts the bands' edges. Two such crystals that we compared with measurements got only about a third of their measured resistivities.", "The values aren't for the structure given, but for the one to which it relaxes again in PBEsol without dispersion forces or spin–orbit coupling, where its volume is 0.7% smaller and its cell's proportions change by 3%.", "The density of states is averaged over much less than 0.1 eV, and a mean over that range differs from it.", "In μΩ cm, the resistivity is 1207 times the transport coupling, λ_tr, over the square of the plasma energy in eV, times 0.95 for how fully 300 K excites the phonons, and times 0.91 for the rest: the current favours the states that scatter least, and the bands change within kT of the Fermi level. The rise with temperature and the value at 77 K are by Ziman's formula, which at 77 K lay 10 to 80% above the full Boltzmann equation in our tests.", "The wire is a square one along b, the best of three directions at right angles, whose walls scatter every electron diffusely. Wires in other directions may differ: in our two tests on cubic metals, they gave up to 7% more in NiAl, and about twice as much in ReO₃.", "The mean free path isn't scaled to the converged plasma energy, and its convergence with the mesh for the Fermi surface wasn't checked. With an eighth of the points on the mesh for the Fermi surface, the resistivity comes out 3% higher, and changes by up to 5% along single directions, and the wire's differs by 2%. The full mesh's density of states is within 3% of the converged one. The phonons' own mesh wasn't refined. At q = (0, 0, 0.5), q = (0.5, 0.5, 0) and q = (1, 0, −0.5) in the reciprocal axes of the cell that is given, where a distortion would double the primitive cell, the phonons are merely interpolated, so an instability there could be missed.", "The remaining notes are on the crystal's structure and ground state.", "The ground state's bands, in r²SCAN+rVV10, touch or overlap only slightly, and that functional can close a real gap."]}, "run_times": {"this_property": ["PBEsol single point (9 atoms, 54 k-points): 6 s on 4 vCPUs (Intel Xeon).", "PBEsol relaxation, 2 runs (9 atoms): 5 s (525 k-points, 3 steps) and 6 s (225 k-points, 8 steps) on 16 vCPUs (AMD EPYC).", "PBEsol+SOC DFPT electron–phonon coupling with its ground state, Boltzmann resistivity and Eliashberg equations (9 atoms, 324 k-points, 12-point q-mesh, 6,144-point fine k- and q-mesh): 1.9 h on 60 vCPUs (Intel Xeon).", "Together these used 113 vCPU-hours."]}}